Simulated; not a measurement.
{"formula": "Mg3RuRh2In3", "space_group": "P-62m", "property": "Bader charges", "method": {"name": "r²SCAN, with Bader's analysis of the density", "program": "our DFT code", "known_error": "In our tests on over 100 crystals, our DFT code's and VASP's mean charges of an element differed by 0.01 e in the median, and by about 0.3 e at most, in perchlorates, where our DFT code's match a calculation with all the electrons."}, "notes": ["A Bader charge is not an oxidation state: in a salt it's usually smaller, and in an alloy it also counts how the atoms share the space.", "Our own script averages the atoms' charges, and gives any maximum of the density on a bond between two like atoms of a non-metal or metalloid to those atoms.", "Electrons between the atoms, as in an electride, count as an atom's unless the density has a maximum there."], "structure": {"cell": {"a": 7.633, "c": 3.18}, "sites": [["Mg", "3f", 0.3841, 0, 0], ["Ru", "1a", 0, 0, 0], ["Rh", "2d", "1/3", "2/3", 0.5], ["In", "3g", 0.7129, 0, 0.5]], "relaxed_in": "r²SCAN", "starting_structure": "a calculated one from the Alexandria database"}, "values": {"mean_charges_e": {"Mg": 1.57, "Ru": -1.2, "Rh": -1.67, "In": -0.06}, "mean_basin_volumes_Å3": {"Mg": 6.1, "Ru": 22.8, "Rh": 27.4, "In": 21.5}}, "ground_state": {"method": "r²SCAN", "program": "our DFT code", "energy_above_hull_meV_per_atom": 110, "magnetic_order": "none"}, "run_times": {"this_property": ["Our DFT code, r²SCAN single point with Bader charges (9 atoms, 784 k-points): 1.8 min on 4 vCPUs (Intel Xeon)."]}}